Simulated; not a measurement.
{"formula": "ScInF4", "space_group": "C2/c", "property": "point defect", "of": {"defect": "interstitial F"}, "method": {"name": "DD-RSH-CAM supercell at one k-point, with the atoms held where r²SCAN left them after a search in PBEsol, and corrected for its size", "program": "VASP 6.6.1, with our DFT code for the band gap and the permittivities, and pydefect 0.10.1 for the correction"}, "notes": ["Charges from +1 to −1 were calculated, in a supercell of 60 atoms whose images lie 10.3 Å apart. There, at one mean-value k-point, away from Γ, VASP relaxed nine defect structures with PBEsol, and then, with r²SCAN, the best at each charge that the defect held. A relaxation stops, often at its first step in the second functional, once it is predicted to gain under 4 meV more in the first or 8 meV in the second, and that gain is counted. One that runs out of steps may have up to 50 meV left. The size correction (after Kumagai and Oba) uses a static permittivity of 13 to 39 by axis.", "VASP then ran DD-RSH-CAM on four of the defect's structures and on the perfect cell, with the atoms held. Those are the states that were stable in r²SCAN or might become so, and the hybrid hasn't tested any other charge. The valence-band top is the perfect cell's highest level, moved by r²SCAN's step from its k-point to the true top, and the gap of 4.8 eV is DD-RSH-CAM's by our DFT code. DD-RSH-CAM's share of exact exchange falls from 100% at short range to 31% at long range, which is the inverse of the crystal's electronic permittivity, and is half way between at 0.4 Å.", "Only its likeliest places were calculated, so a lower one may have been missed. Only the nearest neighbours are listed, so longer bonds may be left out.", "In our tests on seven alkali halides, DD-RSH-CAM's gap was within 0.45 eV of the measured one in five, and 0.8 and 1.3 eV too wide in the two fluorides. So this gap may be too wide, and levels may lie nearer one edge or both than is given.", "The remaining notes are on the crystal's structure and ground state.", "The gap of a halide in r²SCAN is typically 25 to 35% too narrow, by our tests."], "caution": "Some of these results are doubtful; see the notes after them.", "values": {"host_band_gap_eV": 4.77, "stable_charges": [1, -1], "transition_levels": [{"charges": "+1/-1", "above_valence_band_eV": 1.79, "below_conduction_band_eV": 2.98}]}, "structure": {"cell": {"a": 13.426, "b": 5.235, "c": 5.733, "beta": 106.05}, "sites": [["Sc", "4c", 0.25, 0.25, 0], ["In", "4e", 0, 0.2521, 0.25], ["F", "8f", 0.1078, 0.1024, 0.9403], ["F", "8f", 0.2084, 0.4564, 0.6865]], "relaxed_in": "r²SCAN", "starting_structure": "a calculated one from the Alexandria database"}, "ground_state": {"method": "r²SCAN", "program": "our DFT code", "energy_above_hull_meV_per_atom": 16, "magnetic_order": "none"}, "notes_on_the_results": {"notes": ["As the Fermi level rises through the gap, the defect's charge goes from +1 to −1. (+1/−1) lies 1.79 eV above the valence-band top and 2.98 eV below the conduction-band bottom. It takes more than one electron at once (negative U), and there the charge 0 lies 0.71 eV higher.", "Counting from the valence-band top, the study from r²SCAN's energies, in HSE06's gap of 3.7 eV, has (+1/0) unsettled at 0.74 eV; (0/−1) at 1.19 eV. That puts (0/−1) 2.49 eV below HSE06's conduction-band bottom. That study's energy at a charge of 0 isn't plain r²SCAN's, whose self-interaction tends to spread a carrier. The trapped hole's energy is taken from its orbital, as calculated in the same structure without that carrier.", "At a charge of −1, it has 2 Sc at 2.13 Å and 4 F at 2.32 to 2.54 Å, and one F atom has moved 1.0 Å away from it. At a charge of +1, it has 2 In at 2.01 to 2.33 Å, and one In atom has moved 1.7 Å away from it.", "With self-interaction taken out, the study in r²SCAN traps a hole 1.19 eV from the valence-band top, at a charge of 0. Methods can differ by half an eV or more on such a carrier, even on one structure.", "At a charge of +1 at least one starting structure didn't settle, or rearranged the whole cell, and is left out."], "on_the_method": {"known_error": "This sort of defect wasn't checked systematically, but donors' levels deeper than 0.1 eV were 0.4 eV from measured ones on average, and anion vacancies' 0.2 eV."}}, "run_times": {"this_property": ["Our DFT code, r²SCAN DFPT permittivity and Born charges with their ground state (12 atoms, 75 k-points, further k-points of its own for the field's response): 24 s on 16 vCPUs (AMD EPYC).", "Our DFT code, RPA@r²SCAN dielectric matrix at one q-point with its ground state (12 atoms, 4 k-points, 808 empty bands, 150 eV screening cutoff): 18 s on 16 vCPUs (AMD EPYC).", "Our DFT code, DD-RSH-CAM single point (12 atoms, 48 k-points): 56 s on 16 vCPUs (AMD EPYC).", "Our DFT code, DD-RSH-CAM's screened stand-in single point with band energies (12 atoms, 48 k-points, bands at 2 k-points): 62 s on 16 vCPUs (AMD EPYC).", "Our DFT code, r²SCAN single point (12 atoms, 48 k-points): 6 s on 4 vCPUs (AMD EPYC).", "Our DFT code, HSE06 single point with band energies (12 atoms, 48 k-points, bands at 2 k-points): 67 s on 16 vCPUs (AMD EPYC).", "Our DFT code, r²SCAN single point with band energies (12 atoms, 100 k-points, bands at 4 k-points): 9 s on 4 vCPUs (AMD EPYC).", "Our DFT code, r²SCAN DFPT Γ-point phonons, permittivity and Born charges with their ground state (12 atoms, 75 k-points, further k-points of its own for the field's response): 51 s on 16 vCPUs (AMD EPYC).", "pydefect, finite-size charge corrections, 20 runs: 2 to 4 s each on 4 vCPUs, summing to 55 s.", "Its runs, timed or not, include those on the perfect crystal, and the semilocal search for the defect's structures."]}}